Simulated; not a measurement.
{"fragment": "cyclo[CH2CH2CH2CH2CHCH]", "formula": "C6H10", "face": "Mo(110)", "about": "Part of a network of reactions for the thermal atomic layer deposition of Mo on itself. The slab was cut from the crystal at rev-vdW-DF2's lattice (a = 3.149 Å), and is 6.7 Å thick, with its lowest 50% of atoms held. In rev-vdW-DF2's tests of this slab with Cl, CO and an adatom, a finer k-mesh than the energies' moved an energy of adsorption by up to 0.03 eV (1.5%), a wider cell (where the site was the same) by 0.02 eV (0.8%), and more held layers by 0.02 eV (0.9%), where the percentages are of those energies' mean size. ", "method": "Plane-wave PAW DFT. rev-vdW-DF2 made the structures and vibrations, from starts that learned potentials proposed, and r²SCAN+rVV10, optB88-vdW and RPBE are single points on those structures. optB88-vdW is close kin to rev-vdW-DF2, so their agreement shows little, and RPBE has no dispersion, so it binds large fragments too weakly. A star marks what is adsorbed. Each fragment is alone in its cell on a clean face, where a film that grows is crowded and rough. Energies are electronic, with no zero-point energy unless they say so. The slab is Mo64, with its lowest 32 atoms held, in a cell of 1.12 nm² by 25 Å, with a dipole correction. Its k-mesh is 2×2 shifted for structures and 3×3 for energies, which are extrapolated from a Gaussian smearing of 0.2 eV. Each energy had a search for lower electronic states. rev-vdW-DF2's also tested for a magnet, and the other methods have spin only where it found one. Free molecules and solids were relaxed in rev-vdW-DF2 too, in cells and meshes of their own, and each method has one cutoff for them and the slab. Atoms count as bonded within 1.22 times the sum of their covalent radii plus 0.1 Å, and hollows of different stacking aren't told apart. Wavenumbers are with the slab held still, so by the reduced mass the stretch of a bond to one of its atoms is too low, by up to about half where that atom is much the lighter.", "search": "The learned potential PET-MAD relaxed 64 starts, which were made by docking it at random sites. It then tried 32 changes to the lowest. Another learned potential relaxed 96 more starts. DFT relaxed 5 of the proposed structures.", "known_errors": ["Against 9 binding energies of H, O and small molecules on Ru, Rh and Ir, derived from measurements, the mean absolute error was 0.33 eV (29% of the mean size) in rev-vdW-DF2, 0.49 (43%) in r²SCAN+rVV10, 0.33 (29%) in optB88-vdW and 0.29 (25%) in RPBE. In rev-vdW-DF2, all of them were too strong. RPBE's error is mostly that of NH₃ and two alkanes, which it binds too weakly or not at all. In rev-vdW-DF2, 7 differences between them of over 0.2 eV (0.61 on average) were 25% off, and 100% had the right sign. So rev-vdW-DF2 missed our pass mark (0.2 eV and 25%, with differences under 50% off and 85% right in sign). Trends between faces are barely tested. No measured case had a halogen, a precursor or a large ligand, or was on Mo or a compound.", "A random 75 early fragments were searched again, about three times as hard and from another seed. In rev-vdW-DF2 that found a state over 0.1 eV lower (3% of a mean formation energy) in 6 of them, by at most 0.8 eV. The larger ones among them had had about 50 to 65 starts on PET-MAD, where later ones have 112."], "first_starts_that_became_something_else_on_PET-MAD": {"cyclo[CCCH2CH2CH2CH2]* + 2 H*": 1, "cyclo[CCH2CH2CH2CH2CH]* + H*": 1}, "adsorption_energy_eV": {"reaction": "cyclo[CH2CH2CH2CH2CHCH](g) → cyclo[CH2CH2CH2CH2CHCH]*", "rev-vdW-DF2": -1.74, "r²SCAN+rVV10": -2.01, "optB88-vdW": -1.63, "RPBE": -0.34, "range": "1.67 eV, 117% of their mean size (0.38 eV without RPBE)", "signs": "agree"}, "formation_energy_eV": {"reaction": "6 CH4(g) → cyclo[CH2CH2CH2CH2CHCH]* + 7 H2(g)", "rev-vdW-DF2": 3.48, "r²SCAN+rVV10": 3.9, "optB88-vdW": 3.59, "RPBE": 5.69, "range": "2.21 eV, 53% of their mean size (0.42 eV without RPBE)", "signs": "agree"}, "desorption": {"about": "Whole, by detailed balance with an ideal gas, assuming that every collision sticks with no barrier, on 15 sites a nm². It may react sooner. The adsorbate's atoms vibrate harmonically on a rigid slab, with imaginary modes and those under 50 cm⁻¹ raised to that, which understates the entropy of what is loosely bound.", "°C": [200, 300, 400], "rev-vdW-DF2_zero_point_change_on_adsorbing_eV": -0.08, "free_energy_of_adsorption_at_10_Pa_eV": {"rev-vdW-DF2": [-0.49, -0.21, 0.06], "r²SCAN+rVV10": [-0.75, -0.48, -0.2], "optB88-vdW": [-0.37, -0.09, 0.18]}, "log10_rate_constant_per_s": {"rev-vdW-DF2": [-1.2, 2.0, 4.3], "r²SCAN+rVV10": [-4.1, -0.3, 2.4], "optB88-vdW": [0.0, 3.1, 5.2], "range": [4.1, 3.4, 2.8]}, "unbound_at_this_structure_or_too_weakly_bound_for_a_rate_in": ["RPBE"]}, "in_rev-vdW-DF2": {"bonded": "C to 2 Mo; H to 1 Mo (×3); C to 3 Mo; C to 1 Mo", "bonds_to_the_slab_Å": {"C1–Mo(s)": [2.2, 2.5], "H2–Mo(s)": [2.11], "C3–Mo(s)": [2.4, 2.4, 2.44], "H4–Mo(s)": [1.98], "C5–Mo(s)": [2.66], "H7–Mo(s)": [2.12]}, "own_bonds_Å": {"C1–H2": 1.14, "C1–C3": 1.51, "C3–H4": 1.16, "C3–C5": 1.53, "C5–H7": 1.15, "C5–C8": 1.53, "C8–C11": 1.53, "C1–C14": 1.54, "C11–C14": 1.53}, "bader_charge_e": -0.76, "bader_charges_e": {"C1": -0.33, "C3": -0.4, "C5": 0.0, "C8": 0.05, "C11": 0.05, "C14": 0.04}, "work_function_eV": {"clean": 4.84, "with_it": 4.03}, "d_band_centre_of_the_bonded_atoms_when_clean_eV": -0.21, "largest_move_of_a_slab_atom_Å": 0.12, "wavenumbers_cm-1": "70 77 113 159 192 218 316 335 414 445 493 627 748 771 837 861 868 944 974 1004 1028 1041 1096 1100 1127 1166 1214 1231 1254 1283 1297 1309 1316 1365 1418 1428 1434 1456 2228 2401 2480 2887 2890 2915 2933 2963 2971 2974", "poses_and_their_eV_above_it_on_the_structures_mesh": [["C to 2 Mo; H to 1 Mo (×3); C to 3 Mo; C to 1 Mo", 0.0], ["C to 3 Mo; H to 1 Mo (×3); C to 2 Mo; C to 1 Mo", 0.01], ["C to 2 Mo (×2); H to 1 Mo (×2)", 0.06], ["C to 3 Mo; H to 1 Mo (×2); C to 2 Mo", 0.11]], "structure_Å": "C1 0.00 0.00 1.96; H2 -1.13 -0.09 2.09; C3 0.55 -1.40 1.78; H4 -0.35 -2.12 1.91; C5 1.65 -1.93 2.70; H6 1.23 -2.75 3.31; H7 2.51 -2.45 2.15; C8 2.28 -0.86 3.59; H9 2.97 -0.24 2.99; H10 2.88 -1.35 4.37; C11 1.20 0.04 4.20; H12 0.44 -0.58 4.71; H13 1.64 0.71 4.96; C14 0.54 0.88 3.10; H15 -0.29 1.49 3.49; H16 1.29 1.59 2.72; Mo(s) -1.64 0.36 0.09; Mo(s) 1.07 0.25 0.05; Mo(s) -0.71 -2.33 -0.03; Mo(s) 2.02 -2.27 0.09"}, "run_times": ["a search for a fragment's poses with the learned potential PET-MAD (80 atoms): 248 s on 16 vCPUs (AMD EPYC).", "relaxations with a learned potential, and not DFT (80 atoms): 14 s on one shared H100.", "rev-vdW-DF2 relaxation of a slab, 6 runs (64 to 80 atoms): 29 to 124 s each on 16 vCPUs (AMD EPYC).", "rev-vdW-DF2 single point on a slab, with a search for lower electronic states, 3 runs (64 to 80 atoms): 20 to 281 s each on 16 vCPUs (AMD EPYC).", "r²SCAN+rVV10 single point on a slab, with a search for lower electronic states, 2 runs (64 to 80 atoms): 144 to 166 s each on 16 vCPUs (AMD EPYC).", "optB88-vdW single point on a slab, with a search for lower electronic states, 2 runs (64 to 80 atoms): 41 to 67 s each on 16 vCPUs (AMD EPYC).", "RPBE single point on a slab, with a search for lower electronic states, 2 runs (64 to 80 atoms): 43 to 45 s each on 16 vCPUs (AMD EPYC).", "rev-vdW-DF2 force constants of an adsorbate by finite differences in the DFT code, 3 runs (80 atoms): 509 to 583 s each on 16 vCPUs (AMD EPYC)."]}